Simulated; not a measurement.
{"formula": "NdCu3Fe4O12", "space_group": "Im-3", "property": "phonon spectrum", "method": {"name": "harmonic phonons by finite displacements in r²SCAN+U", "program": "Our DFT code for the forces and phonopy 4.13 for the interpolation, with our own scripts for the force constants and sums", "known_error": "In our tests of r²SCAN on magnetic insulators, mostly with a U, the highest optical frequency at Γ, without any longitudinal shift, was typically 1% from the measured one and at worst 35% (17 crystals), and the entropy, which lacks the spins' part, up to 22% too low (4)."}, "notes": ["The force constants are from frozen waves at 3 distinct wavevectors, on a superlattice that is at least 12 Å across.", "The LO–TO splitting is from Born charges and ε∞ found by perturbation theory in our DFT code with PBEsol+U, on the crystal as relaxed in PBEsol+U, with a U of 3.5 eV on Fe, so the longitudinal modes and the highest frequency are less sure than the rest.", "The optical frequencies at Γ are without the shift of the longitudinal modes.", "The sums over the modes are given whether or not the crystal survives to each temperature, and leave out anharmonicity, thermal expansion and the spins' part.", "The sums also lack the part of the 4f electrons that are held in the core.", "An instability between the calculated wavevectors could be missed, as could a weak one to a uniform strain.", "The Debye temperature is that of a Debye spectrum with the same mean frequency, and can lie far from the usual one, which rests on the sound waves.", "The dispersion's lines are in the reciprocal axes of the conventional cell, and run from Γ up to the wave that doubles the primitive cell. A point with * is interpolated, which is least sure for the lowest branches, and can make a real mode imaginary. At ζ = 0 the longitudinal modes have their shift for that direction.", "Our tests of these vibrations against measurement had no crystal with a partly filled 4f shell in the core.", "The remaining notes are on the crystal's structure and ground state.", "The measured crystal that matches it was made under high pressure, and may be only metastable at normal pressure.", "Nd is calculated as trivalent, with its 4f electrons held in the core, so their moment and levels are left out. Its PAW file is pslibrary's, regenerated with an added f projector that was set by agreement with VASP.", "In our tests on oxides, the gap in r²SCAN with a U missed measured ones by 0.5 eV on average, and was about as often too wide as too narrow.", "r²SCAN+U can choose the wrong magnetic order, or give one to a crystal that really has none."], "values": {"has_imaginary_modes": false, "highest_frequency_cm-1": 633, "optical_frequencies_at_gamma_cm-1": [108, 108, 108, 152, 152, 152, 161, 161, 180, 180, 180, 212, 232, 232, 232, 257, 257, 257, 286, 286, 286, 310, 310, 310, 341, 341, 341, 362, 362, 414, 414, 414, 425, 425, 425, 466, 471, 478, 478, 478, 483, 483, 483, 501, 501, 560, 582, 582, 582, 583, 583, 583, 594, 594, 597, 597, 597], "highest_longitudinal_frequency_at_gamma_cm-1": 600, "frequencies_at_zone_boundary_cm-1": {"N": [87, 103, 122, 129, 131, 133, 147, 152, 170, 184, 185, 187, 208, 209, 225, 225, 227, 233, 241, 247, 247, 265, 269, 274, 280, 303, 307, 344, 346, 350, 361, 385, 397, 403, 414, 429, 444, 453, 453, 462, 464, 471, 472, 474, 508, 516, 516, 535, 540, 541, 559, 576, 584, 588, 599, 603, 612, 616, 624, 633], "H": [131, 131, 131, 149, 149, 149, 166, 166, 166, 181, 181, 181, 193, 193, 193, 208, 208, 208, 246, 246, 246, 290, 290, 292, 292, 292, 310, 326, 326, 326, 404, 404, 411, 411, 411, 443, 443, 443, 444, 444, 470, 471, 471, 471, 491, 491, 491, 546, 546, 546, 573, 592, 592, 592, 592, 592, 596, 629, 629, 629]}, "dispersion_cm-1": {"(ζ, 0, 0)": {"ζ = 0": [0, 0, 0, 108, 108, 111, 152, 152, 154, 161, 161, 179, 179, 180, 212, 232, 232, 238, 257, 257, 257, 286, 286, 310, 310, 310, 314, 341, 341, 342, 362, 362, 415, 415, 420, 425, 425, 425, 466, 471, 478, 478, 478, 483, 483, 501, 501, 560, 560, 582, 582, 583, 583, 583, 586, 594, 594, 597, 597, 600], "ζ = 1/2*": [86, 88, 116, 121, 126, 156, 158, 159, 159, 173, 174, 182, 184, 190, 206, 221, 231, 238, 241, 257, 263, 264, 266, 294, 298, 299, 313, 336, 339, 343, 382, 385, 403, 404, 413, 433, 441, 443, 448, 460, 462, 477, 478, 483, 490, 503, 528, 530, 531, 553, 572, 586, 589, 590, 591, 594, 601, 618, 619, 630], "ζ = 1": [131, 131, 131, 149, 149, 149, 166, 166, 166, 181, 181, 181, 193, 193, 193, 208, 208, 208, 246, 246, 246, 290, 290, 292, 292, 292, 310, 326, 326, 326, 404, 404, 411, 411, 411, 443, 443, 443, 444, 444, 470, 471, 471, 471, 491, 491, 491, 546, 546, 546, 573, 592, 592, 592, 592, 592, 596, 629, 629, 629]}, "(ζ, ζ, 0)": {"ζ = 0": [0, 0, 0, 108, 108, 111, 152, 152, 154, 161, 161, 179, 179, 180, 212, 232, 232, 238, 257, 257, 257, 286, 286, 310, 310, 310, 314, 341, 341, 342, 362, 362, 415, 415, 420, 425, 425, 425, 466, 471, 478, 478, 478, 483, 483, 501, 501, 560, 560, 582, 582, 583, 583, 583, 586, 594, 594, 597, 597, 600], "ζ = 1/4*": [61, 63, 108, 114, 115, 132, 152, 155, 159, 162, 175, 182, 184, 189, 213, 222, 232, 238, 246, 252, 261, 279, 282, 296, 300, 305, 309, 341, 343, 345, 362, 371, 404, 411, 415, 428, 440, 440, 458, 460, 465, 476, 480, 484, 488, 508, 515, 538, 551, 561, 567, 579, 586, 588, 597, 599, 601, 605, 614, 621], "ζ = 1/2": [87, 103, 122, 129, 131, 133, 147, 152, 170, 184, 185, 187, 208, 209, 225, 225, 227, 233, 241, 247, 247, 265, 269, 274, 280, 303, 307, 344, 346, 350, 361, 385, 397, 403, 414, 429, 444, 453, 453, 462, 464, 471, 472, 474, 508, 516, 516, 535, 540, 541, 559, 576, 584, 588, 599, 603, 612, 616, 624, 633]}, "(ζ, ζ, ζ)": {"ζ = 0": [0, 0, 0, 108, 108, 111, 152, 152, 154, 161, 161, 179, 179, 180, 212, 232, 232, 238, 257, 257, 257, 286, 286, 310, 310, 310, 314, 341, 341, 342, 362, 362, 415, 415, 420, 425, 425, 425, 466, 471, 478, 478, 478, 483, 483, 501, 501, 560, 560, 582, 582, 583, 583, 583, 586, 594, 594, 597, 597, 600], "ζ = 1/2*": [109, 109, 109, 145, 145, 145, 145, 145, 169, 169, 169, 214, 221, 221, 221, 240, 240, 240, 247, 247, 247, 254, 254, 265, 288, 288, 288, 346, 346, 346, 382, 382, 382, 396, 396, 440, 449, 449, 455, 455, 455, 483, 483, 483, 511, 511, 511, 524, 549, 549, 549, 584, 584, 592, 592, 592, 624, 627, 627, 627], "ζ = 1": [131, 131, 131, 149, 149, 149, 166, 166, 166, 181, 181, 181, 193, 193, 193, 208, 208, 208, 246, 246, 246, 290, 290, 292, 292, 292, 310, 326, 326, 326, 404, 404, 411, 411, 411, 443, 443, 443, 444, 444, 470, 471, 471, 471, 491, 491, 491, 546, 546, 546, 573, 592, 592, 592, 592, 592, 596, 629, 629, 629]}}, "density_of_states": {"bin_width_cm-1": 40, "percent_of_modes": [0, 1, 4, 9, 8, 8, 8, 7, 5, 4, 6, 12, 5, 6, 10, 7]}, "mean_frequency_cm-1": 362, "mean_frequency_by_element_cm-1": {"Nd": 130, "Cu": 269, "Fe": 248, "O": 443}, "debye_temperature_of_the_mean_frequency_K": 695, "widest_gap_cm-1": 12, "branch_groups": [{"branches": 27, "range_cm-1": [0, 314], "kinetic_energy_percent": {"Fe": 39, "O": 26, "Cu": 24, "Nd": 11}}, {"branches": 33, "range_cm-1": [326, 633], "kinetic_energy_percent": {"O": 88}}], "zero_point_energy_meV_per_atom": 67.4, "vibrational_free_energy_meV_per_atom": {"50 K": 67, "100 K": 66, "200 K": 59, "298 K": 45, "600 K": -36, "1000 K": -198}, "vibrational_entropy_J_per_K_mol_atoms": {"50 K": 0.6, "100 K": 3.4, "200 K": 10.7, "298 K": 17.5, "600 K": 32.5, "1000 K": 44.7}, "isochoric_heat_capacity_J_per_K_mol_atoms": {"50 K": 1.9, "100 K": 6.7, "200 K": 14.8, "298 K": 19.0, "600 K": 23.2, "1000 K": 24.3}, "isochoric_specific_heat_at_298_K_J_per_g_K": 0.508, "mean_on_site_force_constant_N_per_m": {"Nd": 170, "Cu": 356, "Fe": 232, "O": 202}, "rms_displacement_along_one_axis_at_298_K_Å": {"Nd": 0.065, "Cu": 0.059, "Fe": 0.061, "O": 0.071}, "rms_displacement_along_one_axis_at_0_K_Å": {"Nd": 0.032, "Cu": 0.036, "Fe": 0.038, "O": 0.053}}, "structure": {"cell": {"a": 7.401}, "sites": [["Nd", "2a", 0, 0, 0], ["Cu", "6b", 0, 0.5, 0.5], ["Fe", "8c", 0.25, 0.25, 0.25], ["O", "24g", 0, 0.1664, 0.3112]], "relaxed_in": "r²SCAN+U (U = 2.5 eV on Fe)", "starting_structure": "a measured one from the Crystallography Open Database"}, "ground_state": {"method": "r²SCAN+U", "program": "our DFT code", "energy_above_hull_meV_per_atom": 0, "magnetic_order_without_4f_moments": "antiferromagnetic"}, "notes_on_the_results": {"notes": ["The zone's boundary is listed only where a wave doubles the cell. The softest mode there has 74% of its kinetic energy on Nd and 15% on Fe, and moves the atoms mostly across the wavevector. Nd moves furthest.", "The forces are those of its calculated antiferromagnetic order at 0 K."]}, "run_times": {"this_property": ["Our DFT code, r²SCAN+U single point, 30 runs (spin-polarised): from 25 s (40 atoms, 108 k-points) to 8.1 min (80 atoms, 54 k-points) on 16 vCPUs (AMD EPYC), summing to 2.0 h.", "Our DFT code, PBEsol+U single point (40 atoms, 3×3×3 k-mesh, spin-polarised): 24 s on 4 vCPUs (AMD EPYC).", "Our DFT code, PBEsol+U single point, 2 runs (40 atoms, spin-polarised): 19 s (5×5×5 k-mesh) and 25 s (128 k-points) on 16 vCPUs (AMD EPYC).", "Our DFT code, PBEsol+U relaxation (40 atoms, 54 k-points, spin-polarised, 4 steps): 89 s on 16 vCPUs (AMD EPYC).", "Our DFT code, PBEsol+U single point with band energies, 2 runs (40 atoms, 5×5×5 k-mesh, spin-polarised): 21 s (bands at 12 k-points) and 33 s (bands at 32 k-points) on 16 vCPUs (AMD EPYC).", "Our DFT code, PBEsol+U DFPT permittivity and Born charges with their ground state (40 atoms, 5×5×5 k-mesh, 8×8×8 k-mesh for the field's response in a reduced basis, spin-polarised): 6.8 min on 32 vCPUs (AMD EPYC).", "phonopy, phonon spectrum and thermal properties from given force constants (20 atoms): 5 s on 4 vCPUs (Intel Xeon).", "phonopy, phonon density of states from given force constants (20 atoms): 2 s on 4 vCPUs (Intel Xeon).", "phonopy, phonon dispersion from given force constants (20 atoms): 2 s on 4 vCPUs (Intel Xeon).", "Together these used 36 vCPU-hours."]}}